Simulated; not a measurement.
{"formula": "MnPS3", "space_group": "P-31m", "property": "effective masses", "method": {"name": "r²SCAN+rVV10 without spin–orbit coupling or phonons, as the bare bands' conductivity masses, averaged over each edge's carriers at 300 K", "program": "The DFT code and BoltzTraP2 26.3.1"}, "notes": ["A carrier's mass is the harmonic mean over directions.", "The distance to the next band is the least at one k-point, among the states within 0.1 eV of the edge.", "The moments are held in their order, which a real crystal may have lost at 300 K. Another order, even of nearly the same energy, can halve or double a heavy mass.", "The remaining notes are on the crystal's structure and ground state.", "Without a U, the gap in r²SCAN+rVV10 of a compound with moments on an open d shell can be several times too narrow.", "r²SCAN+rVV10 can choose the wrong magnetic order, or give one to a crystal that really has none."], "caution": "Some of these results are doubtful; see the notes after them.", "values": {"electron_mass_mₑ": 1.2, "electron_masses_by_direction_mₑ": {"in the ab plane": 0.83, "along c": 7.5}, "electron_density_of_states_mass_mₑ": 2.4, "effective_density_of_conduction_states_at_300_K_per_cm3": 9.2e+19, "distance_to_the_next_conduction_band_of_its_spin_eV": 0.01, "hole_mass_mₑ": 4.0, "hole_masses_by_direction_mₑ": {"in the ab plane": 3.8, "along c": 4.5}, "hole_density_of_states_mass_mₑ": 8.9, "effective_density_of_valence_states_at_300_K_per_cm3": 6.6e+20, "distance_to_the_next_valence_band_of_its_spin_eV": 0.0}, "structure": {"cell": {"a": 6.029, "c": 6.502}, "sites": [["Mn", "2c", "1/3", "2/3", 0], ["P", "2e", 0, 0, 0.1691], ["S", "6k", 0.3257, 0, 0.2486]], "relaxed_in": "r²SCAN+rVV10", "starting_structure": "a calculated one from the Open Quantum Materials Database"}, "ground_state": {"method": "r²SCAN+rVV10", "program": "dft", "energy_above_hull_meV_per_atom": 0, "magnetic_order": "antiferromagnetic"}, "notes_on_the_results": {"notes": ["The magnetic cell is twice as large as the crystal's primitive cell. That folds the bands, so the next band can be the same one, brought from another wavevector."], "on_the_method": {"known_error": "We have no test on magnets or on bands as narrow as its holes', whose masses depend strongly on the functional, and whose real carriers often hop as small polarons."}}, "run_times": {"this_property": ["r²SCAN+rVV10 single point with band energies, 6 runs (20 atoms, 108 k-points, spin-polarised): from 10 s (bands at 2 k-points) to 96 s (bands at 320 k-points) on 16 vCPUs, summing to 4.2 min.", "BoltzTraP2, band interpolation and Boltzmann transport (20 atoms, 14 bands, 189 irreducible k-points): 6 s on 4 vCPUs (AMD EPYC).", "Together these used 67 vCPU-minutes."]}}